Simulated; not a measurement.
{"material": "CaPb₃ on Si(001)", "family": "metallic compounds on silicon and germanium", "design": {"semiconductor": "Si", "face": "(001)", "contact": "CaPb3"}, "name": "CaPb₃ on Si(001)", "semiconductor": "Si", "semiconductor_face": "(001)", "contact": "CaPb3", "contact_structure": "relaxed from COD 5910096", "contact_space_group": "Pm-3m", "spin": "none, so any magnetic order is left out", "terminating_element": null, "segregated_element": null, "method": "Periodic cells of alternating semiconductor and contact, each with two interfaces and its own orientation of the contact, which takes the strain. The learned potential PET-MAD chose each cell's endings and arrangement. Our DFT code then relaxed all but the semiconductor's middle in r²SCAN (PAW, 480 eV). A barrier joins r²SCAN's Fermi level to the bulk's HSE06 band edges through the electrostatic potential in that middle, with spin–orbit coupling in the valence edge. It and the interface energy are means of the cell's two interfaces. The interface energy is against the bulk semiconductor and the strained contact, whose strain energy is the learned potential's, at the chemical potentials given, and against the pure element for any added atoms. A relaxation has settled once its forces are under 0.12 eV/Å and the next step promises under 0.03 eV, or once they are under 0.35 eV/Å and two steps have gained under 0.03 eV.", "check_against_measurements": {"summary": "This method failed its comparison with measurements on such contacts. Against published barriers of 12 compound contacts on Si and Ge, half of them sputtered nitrides and most with one reading, it was 0.30 eV off (root mean square). The difference between two contacts was 0.36 eV off, which is worse than the 0.26 eV of predicting none, and had the right sign in only 7 of 18 pairs that differ by 0.2 eV or more. Three of the nitrides, including the worst miss, had an amorphous layer at the interface, which the calculation lacks, but it fails without them too. SiGe and interface energies are unchecked. So these values are this method's, and aren't known to be a real contact's.", "properties": {}}, "notes": ["with one cell, the barrier is that of the arrangement found, and another search could give a different one", "every interface is clean and at 0 K; the search lets the outer 3 to 4 Å of each crystal mix, which for a reactive metal can take up most or all of the contact, as that may be only 11 Å thick", "the search is short and can miss the lowest arrangement, and the barriers have no image lowering or band bending", "the k-mesh is shifted to leave out the zone's centre, so states at a band's very edge aren't sampled; a negative barrier means that the Fermi level lies in the band, and its size is rough", "VASP supplied the band edges' small steps from the k-mesh to the true extrema, and the spin–orbit shift"], "electron_barrier_eV": 0.22, "hole_barrier_eV": 0.9, "hse06_band_gap_eV": 1.12, "interface_energy_J_per_m2": 0.68, "values_are": "means over the cells", "cells_without_a_result": 0, "barrier_standard_error_eV": 0.14, "barrier_standard_error_is": "from the 0.14 eV by which such a contact's cells usually scatter", "chemical_potentials_against_the_elements_eV": {"Si": 0.0, "Ca": -0.8, "Pb": -0.27}, "cells": [{"contact_face": "(100)", "contact_strains_percent": [-1.0, -1.0], "area_angstrom2": 118.4, "formula": "Ca24Pb50Si144", "electron_barrier_eV": 0.22, "hole_barrier_eV": 0.9, "interface_energy_J_per_m2": 0.68, "k_mesh": [4, 4, 1], "largest_force_eV_per_angstrom": 0.037, "relaxation_settled": true, "thickest_mixed_layer_angstrom": 0.4, "contact_atoms": 74, "contact_atoms_over_3.6_angstrom_from_the_semiconductors": 52, "structure_from_the_learned_potential": {"lattice_angstrom": [[7.693, 7.693, 0.0], [-7.693, 7.693, 0.0], [0.212, 1.48, 43.509]], "species": ["Pb", "Pb", "Pb", "Pb", "Pb", "Pb", "Pb", "Pb", "Pb", "Pb", "Pb", "Ca", "Pb", "Pb", "Pb", "Pb", "Ca", "Ca", "Ca", "Ca", "Si", "Si", "Si", "Si", "Si", "Si", "Si", "Si", "Ca", "Ca", "Si", "Si", "Si", "Si", "Si", "Si", "Si", "Si", "Si", "Si", "Si", "Si", "Si", "Si", "Si", "Si", "Si", "Si", "Si", "Si", "Si", "Si", "Si", "Si", "Si", "Si", "Si", "Si", "Si", "Si", "Si", "Si", "Si", "Si", "Si", "Si", "Si", "Si", "Si", "Si", "Si", "Si", "Si", "Si", "Si", "Si", "Si", "Si", "Si", "Si", "Si", "Si", "Si", "Si", "Si", "Si", "Si", "Si", "Si", "Si", "Si", "Si", "Si", "Si", "Si", "Si", "Si", "Si", "Si", "Si", "Si", "Si", "Si", "Si", "Si", "Si", "Si", "Si", "Si", "Si", "Si", "Si", "Si", "Si", "Si", "Si", "Si", "Si", "Si", "Si", "Si", "Si", "Si", "Si", "Si", "Si", "Si", "Si", "Si", "Si", "Si", "Si", "Si", "Si", "Si", "Si", "Si", "Si", "Si", "Si", "Si", "Si", "Si", "Si", "Si", "Si", "Si", "Si", "Si", "Si", "Si", "Si", "Si", "Si", "Si", "Si", "Si", "Si", "Si", "Si", "Si", "Si", "Si", "Si", "Ca", "Si", "Si", "Ca", "Ca", "Ca", "Ca", "Pb", "Pb", "Ca", "Pb", "Ca", "Pb", "Pb", "Pb", "Pb", "Pb", "Pb", "Pb", "Pb", "Pb", "Pb", "Pb", "Pb", "Ca", "Pb", "Ca", "Pb", "Ca", "Pb", "Ca", "Pb", "Ca", "Pb", "Pb", "Pb", "Pb", "Pb", "Pb", "Pb", "Pb", "Pb", "Pb", "Pb", "Ca", "Pb", "Ca", "Pb", "Ca", "Pb", "Ca", "Pb", "Ca", "Pb"], "cartesian_positions_angstrom": [[2.426, 5.815, -15.419], [5.529, 7.4, -15.409], [-3.762, 10.391, -15.323], [-0.604, 4.266, -15.33], [0.799, 8.969, -15.294], [3.951, 10.48, -15.294], [0.89, 1.244, -15.269], [-2.226, 7.39, -15.321], [-0.594, 11.971, -15.162], [-5.26, 5.84, -15.119], [3.175, 8.081, -13.246], [4.73, 5.021, -12.959], [1.576, 3.525, -12.936], [-2.912, 5.198, -12.866], [0.084, 14.149, -12.75], [-1.389, 9.671, -12.735], [0.156, 6.668, -12.868], [-1.609, 2.014, -12.722], [-4.508, 8.19, -12.604], [1.809, 11.108, -12.521], [-3.791, 10.172, -10.296], [0.071, 2.824, -10.277], [3.862, 10.52, -10.272], [-0.02, 5.236, -10.241], [0.012, 12.631, -10.219], [-0.042, 10.216, -10.2], [3.782, 4.903, -10.196], [-3.842, 5.24, -10.165], [3.776, 7.686, -10.18], [7.708, 7.746, -9.902], [-1.917, 2.145, -8.945], [-1.954, 13.254, -8.912], [1.987, 2.111, -8.907], [1.93, 9.78, -8.925], [1.925, 13.336, -8.869], [-1.908, 5.685, -8.866], [-1.94, 9.729, -8.861], [1.878, 5.606, -8.862], [5.745, 7.703, -7.609], [1.925, 7.702, -7.627], [-1.91, 7.704, -7.613], [-5.751, 7.722, -7.598], [-1.925, 3.883, -7.378], [1.928, 11.54, -7.374], [-1.918, 11.518, -7.358], [1.926, 3.844, -7.344], [0.001, 0.007, -6.195], [-0.007, 3.841, -6.06], [3.85, 11.536, -6.065], [-3.821, 7.697, -6.184], [-3.84, 11.541, -6.054], [3.829, 7.697, -6.187], [-0.0, 7.696, -6.191], [0.006, 11.539, -6.06], [0.0, 1.923, -4.76], [0.0, 5.77, -4.76], [-3.846, 5.77, -4.76], [-3.846, 9.616, -4.76], [3.846, 5.77, -4.76], [3.846, 9.616, -4.76], [0.0, 9.616, -4.76], [0.0, 13.462, -4.76], [-5.77, 5.77, -3.4], [1.923, 1.923, -3.4], [-1.923, 1.923, -3.4], [-1.923, 5.77, -3.4], [-1.923, 9.616, -3.4], [5.77, 5.77, -3.4], [1.923, 5.77, -3.4], [1.923, 9.616, -3.4], [-5.77, 7.693, -2.04], [1.923, 3.846, -2.04], [-1.923, 3.846, -2.04], [-1.923, 7.693, -2.04], [-1.923, 11.539, -2.04], [5.77, 7.693, -2.04], [1.923, 7.693, -2.04], [1.923, 11.539, -2.04], [3.846, 11.539, -0.68], [-3.846, 7.693, -0.68], [0.0, 0.0, -0.68], [0.0, 3.846, -0.68], [0.0, 7.693, -0.68], [0.0, 11.539, -0.68], [3.846, 3.846, -0.68], [3.846, 7.693, -0.68], [-3.846, 5.77, 0.68], [-3.846, 9.616, 0.68], [0.0, 1.923, 0.68], [0.0, 5.77, 0.68], [0.0, 9.616, 0.68], [0.0, 13.462, 0.68], [3.846, 5.77, 0.68], [3.846, 9.616, 0.68], [-1.923, 1.923, 2.04], [-1.923, 5.77, 2.04], [1.923, 13.462, 2.04], [-5.77, 9.616, 2.04], [1.923, 5.77, 2.04], [1.923, 9.616, 2.04], [-1.923, 9.616, 2.04], [5.77, 5.77, 2.04], [-1.923, 3.846, 3.4], [-1.923, 7.693, 3.4], [-5.77, 7.693, 3.4], [1.923, 3.846, 3.4], [1.923, 7.693, 3.4], [1.923, 11.539, 3.4], [-1.923, 11.539, 3.4], [5.77, 7.693, 3.4], [0.0, 0.0, 4.76], [0.0, 3.846, 4.76], [-3.846, 3.846, 4.76], [-3.846, 7.693, 4.76], [3.846, 3.846, 4.76], [3.846, 7.693, 4.76], [0.0, 7.693, 4.76], [0.0, 11.539, 4.76], [0.003, 1.945, 6.118], [-0.002, 5.748, 6.125], [-3.849, 5.75, 6.129], [-3.842, 9.634, 6.121], [3.845, 5.749, 6.127], [3.843, 9.635, 6.124], [-0.007, 9.636, 6.117], [-0.005, 13.441, 6.122], [1.928, 1.97, 7.475], [1.908, 9.651, 7.477], [-1.919, 1.96, 7.476], [1.912, 13.422, 7.485], [1.921, 5.719, 7.488], [-1.924, 13.406, 7.492], [-1.923, 5.724, 7.494], [-1.921, 9.655, 7.491], [-5.785, 7.705, 8.735], [5.78, 7.685, 8.737], [1.895, 7.688, 8.74], [-1.917, 7.696, 8.76], [1.887, 11.531, 8.933], [-1.9, 3.833, 8.942], [1.936, 3.835, 8.953], [-1.932, 11.525, 8.968], [3.836, 7.647, 10.01], [-3.86, 7.741, 10.038], [-0.001, 15.378, 10.064], [-0.006, 7.679, 10.095], [3.825, 11.529, 10.282], [0.031, 3.816, 10.362], [-0.013, 11.531, 10.395], [-3.848, 11.529, 10.407], [3.835, 9.433, 11.489], [-3.897, 5.932, 11.478], [-0.006, 1.764, 11.593], [0.064, 5.86, 11.575], [0.042, 13.641, 11.623], [-0.004, 9.428, 11.667], [3.855, 5.952, 11.62], [-3.909, 9.428, 11.68], [-1.913, 6.275, 12.791], [5.791, 6.656, 12.918], [1.973, 8.927, 12.937], [5.728, 9.098, 12.936], [1.933, 6.452, 12.941], [-1.972, 8.702, 12.978], [-1.888, 11.564, 12.998], [-5.844, 8.86, 13.008], [-5.74, 6.362, 13.002], [-3.826, 3.872, 13.489], [-0.257, 3.524, 14.374], [0.056, 8.14, 15.203], [-4.076, 9.491, 15.45], [2.286, 5.127, 15.408], [-2.742, 6.224, 15.576], [5.124, 6.716, 15.777], [0.45, 0.522, 15.704], [1.646, 12.826, 15.882], [3.148, 9.578, 15.733], [-1.225, 11.199, 16.087], [-0.354, 5.633, 17.66], [2.542, 7.258, 17.911], [1.109, 2.722, 17.967], [-1.974, 8.758, 18.11], [-3.507, 4.246, 18.123], [5.759, 9.028, 18.087], [-5.073, 7.388, 18.167], [1.119, 10.331, 18.165], [4.202, 4.156, 18.247], [-0.522, 13.528, 18.327], [4.899, 6.608, 20.674], [0.315, 0.496, 20.622], [-4.289, 9.557, 20.692], [-1.258, 11.132, 20.698], [1.815, 12.729, 20.687], [-2.728, 6.476, 20.669], [0.332, 8.029, 20.566], [3.434, 9.654, 20.735], [-1.162, 3.52, 20.589], [1.873, 5.004, 20.748], [5.703, 8.877, 23.195], [-0.445, 13.499, 23.184], [4.182, 4.225, 23.127], [-1.976, 8.825, 23.184], [-5.054, 7.294, 23.19], [-3.526, 4.25, 23.145], [1.099, 10.393, 23.163], [2.622, 7.313, 23.157], [-0.444, 5.78, 23.138], [1.091, 2.703, 23.168], [4.934, 6.492, 25.679], [0.321, 0.368, 25.589], [-4.32, 9.611, 25.695], [-1.215, 11.156, 25.576], [1.874, 12.717, 25.773], [-2.761, 6.61, 25.64], [0.351, 8.079, 25.662], [3.426, 9.636, 25.629], [-1.23, 3.51, 25.663], [1.843, 4.942, 25.68]]}, "structure_relaxed_in_r2scan": {"lattice_angstrom": [[7.693, 7.693, 0.0], [-7.693, 7.693, 0.0], [0.23, 1.513, 43.531]], "species": ["Pb", "Pb", "Pb", "Pb", "Pb", "Pb", "Pb", "Pb", "Pb", "Pb", "Pb", "Ca", "Pb", "Pb", "Pb", "Pb", "Ca", "Ca", "Ca", "Ca", "Si", "Si", "Si", "Si", "Si", "Si", "Si", "Si", "Ca", "Ca", "Si", "Si", "Si", "Si", "Si", "Si", "Si", "Si", "Si", "Si", "Si", "Si", "Si", "Si", "Si", "Si", "Si", "Si", "Si", "Si", "Si", "Si", "Si", "Si", "Si", "Si", "Si", "Si", "Si", "Si", "Si", "Si", "Si", "Si", "Si", "Si", "Si", "Si", "Si", "Si", "Si", "Si", "Si", "Si", "Si", "Si", "Si", "Si", "Si", "Si", "Si", "Si", "Si", "Si", "Si", "Si", "Si", "Si", "Si", "Si", "Si", "Si", "Si", "Si", "Si", "Si", "Si", "Si", "Si", "Si", "Si", "Si", "Si", "Si", "Si", "Si", "Si", "Si", "Si", "Si", "Si", "Si", "Si", "Si", "Si", "Si", "Si", "Si", "Si", "Si", "Si", "Si", "Si", "Si", "Si", "Si", "Si", "Si", "Si", "Si", "Si", "Si", "Si", "Si", "Si", "Si", "Si", "Si", "Si", "Si", "Si", "Si", "Si", "Si", "Si", "Si", "Si", "Si", "Si", "Si", "Si", "Si", "Si", "Si", "Si", "Si", "Si", "Si", "Si", "Si", "Si", "Si", "Si", "Si", "Ca", "Si", "Si", "Ca", "Ca", "Ca", "Ca", "Pb", "Pb", "Ca", "Pb", "Ca", "Pb", "Pb", "Pb", "Pb", "Pb", "Pb", "Pb", "Pb", "Pb", "Pb", "Pb", "Pb", "Ca", "Pb", "Ca", "Pb", "Ca", "Pb", "Ca", "Pb", "Ca", "Pb", "Pb", "Pb", "Pb", "Pb", "Pb", "Pb", "Pb", "Pb", "Pb", "Pb", "Ca", "Pb", "Ca", "Pb", "Ca", "Pb", "Ca", "Pb", "Ca", "Pb"], "cartesian_positions_angstrom": [[2.4, 5.774, -15.421], [5.487, 7.379, -15.431], [-3.74, 10.372, -15.352], [-0.624, 4.208, -15.36], [0.822, 8.949, -15.326], [3.931, 10.442, -15.349], [0.919, 1.22, -15.33], [-2.232, 7.365, -15.394], [-0.575, 11.979, -15.143], [-5.272, 5.825, -15.172], [3.142, 8.053, -13.263], [4.7, 5.008, -12.957], [1.564, 3.435, -12.98], [-2.946, 5.15, -12.927], [0.088, 14.196, -12.735], [-1.313, 9.634, -12.784], [0.102, 6.574, -12.927], [-1.597, 1.993, -12.773], [-4.415, 8.167, -12.633], [1.828, 11.097, -12.508], [-3.831, 10.153, -10.279], [0.034, 2.858, -10.237], [3.87, 10.521, -10.237], [0.002, 5.267, -10.222], [0.023, 12.632, -10.182], [-0.039, 10.218, -10.18], [3.789, 4.883, -10.17], [-3.84, 5.254, -10.169], [3.722, 7.677, -10.201], [7.75, 7.764, -9.91], [-1.921, 2.153, -8.91], [-1.954, 13.258, -8.899], [1.962, 2.122, -8.883], [1.929, 9.789, -8.901], [1.937, 13.344, -8.846], [-1.9, 5.699, -8.866], [-1.957, 9.723, -8.868], [1.889, 5.61, -8.84], [5.747, 7.703, -7.603], [1.915, 7.702, -7.611], [-1.916, 7.707, -7.608], [-5.743, 7.734, -7.58], [-1.926, 3.9, -7.371], [1.926, 11.545, -7.366], [-1.916, 11.51, -7.364], [1.925, 3.852, -7.332], [0.008, 0.006, -6.191], [-0.008, 3.846, -6.056], [3.851, 11.539, -6.062], [-3.817, 7.7, -6.18], [-3.836, 11.54, -6.054], [3.824, 7.696, -6.187], [-0.012, 7.698, -6.189], [0.002, 11.537, -6.06], [0.0, 1.923, -4.76], [0.0, 5.77, -4.76], [-3.846, 5.77, -4.76], [-3.846, 9.616, -4.76], [3.846, 5.77, -4.76], [3.846, 9.616, -4.76], [0.0, 9.616, -4.76], [0.0, 13.462, -4.76], [-5.77, 5.77, -3.4], [1.923, 1.923, -3.4], [-1.923, 1.923, -3.4], [-1.923, 5.77, -3.4], [-1.923, 9.616, -3.4], [5.77, 5.77, -3.4], [1.923, 5.77, -3.4], [1.923, 9.616, -3.4], [-5.77, 7.693, -2.04], [1.923, 3.846, -2.04], [-1.923, 3.846, -2.04], [-1.923, 7.693, -2.04], [-1.923, 11.539, -2.04], [5.77, 7.693, -2.04], [1.923, 7.693, -2.04], [1.923, 11.539, -2.04], [3.846, 11.539, -0.68], [-3.846, 7.693, -0.68], [0.0, 0.0, -0.68], [0.0, 3.846, -0.68], [0.0, 7.693, -0.68], [0.0, 11.539, -0.68], [3.846, 3.846, -0.68], [3.846, 7.693, -0.68], [-3.846, 5.77, 0.68], [-3.846, 9.616, 0.68], [0.0, 1.923, 0.68], [0.0, 5.77, 0.68], [0.0, 9.616, 0.68], [0.0, 13.462, 0.68], [3.846, 5.77, 0.68], [3.846, 9.616, 0.68], [-1.923, 1.923, 2.04], [-1.923, 5.77, 2.04], [1.923, 13.462, 2.04], [-5.77, 9.616, 2.04], [1.923, 5.77, 2.04], [1.923, 9.616, 2.04], [-1.923, 9.616, 2.04], [5.77, 5.77, 2.04], [-1.923, 3.846, 3.4], [-1.923, 7.693, 3.4], [-5.77, 7.693, 3.4], [1.923, 3.846, 3.4], [1.923, 7.693, 3.4], [1.923, 11.539, 3.4], [-1.923, 11.539, 3.4], [5.77, 7.693, 3.4], [0.0, 0.0, 4.76], [0.0, 3.846, 4.76], [-3.846, 3.846, 4.76], [-3.846, 7.693, 4.76], [3.846, 3.846, 4.76], [3.846, 7.693, 4.76], [0.0, 7.693, 4.76], [0.0, 11.539, 4.76], [0.001, 1.945, 6.117], [-0.003, 5.747, 6.123], [-3.848, 5.747, 6.125], [-3.843, 9.635, 6.12], [3.846, 5.75, 6.124], [3.842, 9.637, 6.123], [-0.01, 9.637, 6.116], [-0.008, 13.441, 6.118], [1.928, 1.97, 7.474], [1.906, 9.653, 7.472], [-1.921, 1.96, 7.476], [1.911, 13.422, 7.476], [1.921, 5.721, 7.483], [-1.924, 13.407, 7.49], [-1.924, 5.723, 7.49], [-1.924, 9.656, 7.489], [-5.785, 7.7, 8.729], [5.778, 7.686, 8.735], [1.894, 7.69, 8.735], [-1.917, 7.693, 8.751], [1.891, 11.535, 8.924], [-1.904, 3.833, 8.938], [1.933, 3.84, 8.946], [-1.934, 11.527, 8.965], [3.831, 7.648, 10.005], [-3.858, 7.738, 10.03], [0.0, 15.377, 10.056], [-0.008, 7.682, 10.086], [3.824, 11.532, 10.272], [0.029, 3.816, 10.346], [-0.014, 11.536, 10.373], [-3.854, 11.534, 10.394], [3.831, 9.435, 11.471], [-3.909, 5.932, 11.471], [0.01, 1.764, 11.571], [0.047, 5.866, 11.564], [0.034, 13.641, 11.605], [-0.007, 9.435, 11.636], [3.852, 5.957, 11.608], [-3.905, 9.428, 11.653], [-1.927, 6.277, 12.803], [5.787, 6.684, 12.885], [1.956, 8.948, 12.917], [5.736, 9.113, 12.896], [1.925, 6.47, 12.914], [-1.967, 8.706, 12.936], [-1.886, 11.579, 12.987], [-5.826, 8.842, 12.972], [-5.763, 6.34, 12.988], [-3.853, 3.866, 13.478], [-0.202, 3.438, 14.4], [0.06, 8.147, 15.228], [-4.091, 9.491, 15.465], [2.34, 5.099, 15.359], [-2.73, 6.202, 15.622], [5.154, 6.739, 15.768], [0.473, 0.512, 15.796], [1.71, 12.858, 15.927], [3.166, 9.607, 15.789], [-1.232, 11.216, 16.078], [-0.357, 5.646, 17.707], [2.535, 7.241, 17.903], [1.09, 2.726, 18.042], [-1.969, 8.791, 18.138], [-3.5, 4.234, 18.211], [5.748, 9.015, 18.158], [-5.042, 7.416, 18.204], [1.097, 10.332, 18.178], [4.227, 4.183, 18.279], [-0.487, 13.524, 18.312], [4.888, 6.609, 20.66], [0.325, 0.475, 20.667], [-4.289, 9.588, 20.719], [-1.255, 11.14, 20.696], [1.829, 12.724, 20.669], [-2.734, 6.48, 20.652], [0.316, 8.014, 20.61], [3.401, 9.637, 20.703], [-1.147, 3.519, 20.654], [1.887, 5.016, 20.726], [5.699, 8.852, 23.174], [-0.441, 13.499, 23.167], [4.192, 4.244, 23.17], [-1.974, 8.838, 23.192], [-5.03, 7.296, 23.168], [-3.521, 4.23, 23.142], [1.109, 10.388, 23.171], [2.626, 7.317, 23.188], [-0.446, 5.785, 23.17], [1.09, 2.695, 23.17], [4.965, 6.496, 25.718], [0.295, 0.36, 25.622], [-4.33, 9.596, 25.659], [-1.221, 11.151, 25.604], [1.875, 12.731, 25.706], [-2.758, 6.604, 25.672], [0.345, 8.083, 25.701], [3.439, 9.62, 25.648], [-1.222, 3.495, 25.65], [1.855, 4.933, 25.648]]}}], "notes_on_the_results": {"notes": ["the chemical potentials given are in the middle of the range that the two crystals allow; the search could add or remove atoms at those, as if from a reservoir, and the interface energy includes what that gained; had the two crystals been their only source, with pure elements left over, the same cells would give about 1.1 J/m², or less if those elements reacted in turn"]}, "run_times": ["structure search with the learned potential PET-MAD (218 atoms): 777 s on 16 vCPUs (AMD EPYC).", "r²SCAN relaxation in our DFT code (218 atoms): 272 s on 16 vCPUs (AMD EPYC).", "r²SCAN single point in our DFT code (218 atoms): 909 s on 60 vCPUs (AMD EPYC)."]}